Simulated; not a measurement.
{"formula": "ThCu2P2", "space_group": "P-3m1", "property": "spin–orbit splittings at the band edges", "method": {"name": "r²SCAN with spin–orbit coupling", "program": "dft", "known_error": "In our tests on 11 semiconductors with no atom heavier than tellurium, r²SCAN's split-off energies were typically 5% under the measured ones (in Carrier and Wei, arXiv:cond-mat/0403409), while its gaps are usually too narrow, and its spin splittings have had only one test against measurement (Sakano et al., arXiv:1205.3005)."}, "notes": ["The bands, and so the gap, were made self-consistent with spin–orbit coupling, with no atom moved.", "The crystal has an inversion, which with time reversal keeps every level twofold, so no band's spins are split.", "The remaining notes are on the crystal's structure and ground state.", "A real form can lie above another if it is made at high pressure or temperature. DFT can also misrank two forms, as r²SCAN puts rutile above anatase, and hcp Co above bcc."], "caution": "The crystal's structure or ground state is in some doubt; see the notes after the results.", "structure": {"cell": {"a": 4.008, "c": 6.491}, "sites": [["Th", "1a", 0, 0, 0], ["Cu", "2d", "1/3", "2/3", 0.3642], ["P", "2d", "1/3", "2/3", 0.7312]], "relaxed_in": "r²SCAN", "starting_structure": "a measured one from the Crystallography Open Database"}, "values": {"r²SCAN_gap_without_the_coupling_eV": 0.24, "r²SCAN_gap_with_the_coupling_eV": 0.21, "valence_top_at": "Γ", "conduction_bottom_at": "L", "valence_spin_splitting_meV": 0, "valence_spin_splitting_coefficient_α_eV_Å": 0, "conduction_spin_splitting_meV": 0, "conduction_spin_splitting_coefficient_α_eV_Å": 0}, "ground_state": {"method": "r²SCAN", "program": "dft", "energy_above_hull_meV_per_atom": 27, "magnetic_order": "none"}, "notes_on_the_results": {"notes": ["Without the coupling, neither edge is a threefold level that lies clear of the other bands, so no split-off energy is given.", "The remaining notes are on the crystal's structure and ground state.", "The crystal lies 27 meV per atom above another structure of this formula, one from Alexandria in space group Pnma.", "In r²SCAN, a gap as narrow as this crystal's is often half the real one, or less."]}, "run_times": {"this_property": ["r²SCAN+SOC single point with band energies (5 atoms, 240 k-points, with a search for the band edges over many further k-points): 7 s on 16 vCPUs (AMD EPYC)."]}}